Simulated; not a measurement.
{"formula": "MgTa2S4", "space_group": "Imm2", "property": "Seebeck coefficient against doping and temperature", "of": {"carriers": "electrons"}, "method": {"name": "Boltzmann equation at a constant relaxation time, on HSE06's bands with spin–orbit coupling, as our own script fitted them to its levels and r²SCAN's", "program": "The DFT code and BoltzTraP2 26.3.1", "known_error": "In our tests on 16 doped crystals with gaps under 1 eV in r²SCAN, it missed 66 measured coefficients by 20 μV/K in the median, and nine in ten by under 70."}, "notes": ["BoltzTraP2 interpolated the bands from 300 k-points that symmetry leaves distinct, and misses further points near the edges by about 1 meV.", "Each mass is that of one parabolic band with as many electrons and the same conductivity or Seebeck coefficient. Those are of the electrons alone, and count the undoped crystal's own among them.", "The values without an axis are for grains of all orientations side by side.", "While one sign of carrier conducts, the coefficient depends on how the relaxation time changes with energy, and not on its length. The second set of values has scattering in proportion to the density of states, which in doped crystals missed measurements by more, nearly always falling short, and sometimes had the wrong sign.", "Doping only moves the Fermi level in the static crystal's bands, which is crude at 10²¹ per cm³. Phonon drag and polarons are left out, and whether the crystal can be so doped or so heated isn't calculated.", "The remaining notes are on the crystal's structure and ground state.", "The crystal lies 50 meV per atom above another structure of this formula, one from our own calculations in space group Pnnm."], "caution": "Some of these results are doubtful; see the notes after them.", "structure": {"cell": {"a": 3.345, "b": 13.377, "c": 5.734}, "sites": [["Mg", "2a", 0, 0, 0], ["Ta", "4d", 0, 0.2522, 0.0098], ["S", "4d", 0, 0.1326, 0.677], ["S", "4d", 0, 0.3687, 0.674]], "relaxed_in": "r²SCAN", "starting_structure": "a calculated one, made by putting other elements into a structure from the Materials Project or the Crystallography Open Database and relaxing it with the learned potential PET-OMat"}, "values": {"net_doping_per_cm3": [1e+18, 1e+19, 1e+20, 1e+21], "seebeck_coefficient_microvolt_per_K": {"300 K": [-498, -305, -148, -53], "600 K": [-442, -426, -243, -93], "900 K": [-98, -336, -294, -122]}, "seebeck_coefficient_with_scattering_by_density_of_states_microvolt_per_K": {"300 K": [-412, -222, -70, -34], "600 K": [-164, -323, -153, -59], "900 K": [156, -90, -210, -84]}, "seebeck_coefficient_by_axis_microvolt_per_K": {"a": {"300 K": [-493, -300, -142, -54], "600 K": [-430, -420, -238, -96], "900 K": [-67, -321, -295, -129]}, "b": {"300 K": [-502, -309, -152, -53], "600 K": [-434, -429, -246, -89], "900 K": [-103, -336, -293, -114]}, "c": {"300 K": [-498, -305, -146, -52], "600 K": [-467, -425, -242, -95], "900 K": [-122, -349, -296, -127]}}, "conductivity_over_relaxation_time_1e18_per_ohm_m_s": {"300 K": [0.063, 0.63, 6.0, 50], "600 K": [0.079, 0.57, 5.5, 48], "900 K": [0.5, 0.72, 5.1, 45]}, "conductivity_over_relaxation_time_by_axis_1e18_per_ohm_m_s": {"a": {"300 K": [0.052, 0.51, 4.8, 37], "600 K": [0.062, 0.45, 4.3, 36], "900 K": [0.4, 0.56, 3.9, 35]}, "b": {"300 K": [0.082, 0.82, 8.0, 71], "600 K": [0.11, 0.77, 7.6, 67], "900 K": [0.69, 0.98, 7.0, 61]}, "c": {"300 K": [0.055, 0.55, 5.2, 42], "600 K": [0.067, 0.49, 4.8, 41], "900 K": [0.41, 0.61, 4.4, 39]}}, "undoped_seebeck_coefficient_microvolt_per_K": {"300 K": -121, "600 K": -82, "900 K": -56}, "undoped_seebeck_coefficient_with_scattering_by_density_of_states_microvolt_per_K": {"300 K": 251, "600 K": 219, "900 K": 180}, "undoped_seebeck_coefficient_by_axis_microvolt_per_K": {"a": {"300 K": -135, "600 K": -63, "900 K": -23}, "b": {"300 K": -43, "600 K": -61, "900 K": -61}, "c": {"300 K": -248, "600 K": -140, "900 K": -79}}, "undoped_conductivity_over_relaxation_time_1e18_per_ohm_m_s": {"300 K": 0.00017, "600 K": 0.054, "900 K": 0.5}, "undoped_conductivity_over_relaxation_time_by_axis_1e18_per_ohm_m_s": {"a": {"300 K": 0.00013, "600 K": 0.043, "900 K": 0.4}, "b": {"300 K": 0.00023, "600 K": 0.076, "900 K": 0.68}, "c": {"300 K": 0.00013, "600 K": 0.042, "900 K": 0.4}}, "undoped_carriers_of_each_sign_per_cm3": {"300 K": 1400000000000000.0, "600 K": 4.9e+17, "900 K": 4.8e+18}, "fermi_level_above_the_conduction_band_bottom_eV": {"300 K": [-0.08, -0.01, 0.07, 0.24], "600 K": [-0.22, -0.11, 0.03, 0.23], "900 K": [-0.27, -0.21, -0.04, 0.21]}, "conductivity_mass_in_electron_masses": {"300 K": [0.45, 0.45, 0.47, 0.56], "600 K": [0.49, 0.5, 0.51, 0.59], "900 K": [0.54, 0.54, 0.55, 0.63]}, "seebeck_mass_in_electron_masses": {"300 K": [1.0, 1.1, 1.3, 1.8], "600 K": [1.4, 1.4, 1.5, 1.6], "900 K": [1.5, 1.5, 1.5, 1.5]}, "highest_power_factor_over_relaxation_time_1e10_W_per_m_K2_s": {"300 K": 17, "600 K": 46, "900 K": 71}, "doping_at_that_power_factor_per_cm3": {"300 K": 5e+20, "600 K": 5e+20, "900 K": 6e+20}, "seebeck_coefficient_at_that_power_factor_microvolt_per_K": {"300 K": -81, "600 K": -134, "900 K": -158}, "with_a_coefficient_of_at_least_100_microvolt_per_K": {"highest_power_factor_over_relaxation_time_1e10_W_per_m_K2_s": {"300 K": 16}, "doping_at_that_power_factor_per_cm3": {"300 K": 3e+20}, "seebeck_coefficient_at_that_power_factor_microvolt_per_K": {"300 K": -100}}, "gap_of_these_bands_eV": 0.48}, "ground_state": {"method": "r²SCAN", "program": "dft", "energy_above_hull_meV_per_atom": 50, "magnetic_order": "none"}, "notes_on_the_results": {"notes": ["The bands are r²SCAN's, corrected by a fit to HSE06's own levels at 62 k-points. Near the edges the fit misses a point that is left out of it by about 1 meV, on average.", "The bands have a gap of 0.48 eV, against a gap of 0.25 eV in r²SCAN with spin–orbit coupling.", "Within 0.3 eV of their bottom, the conduction bands have minima at a point near k = (0.15, 0, 0.46) (4 valleys, in one spin–orbit branch), at a point near k = (0.31, 0, 0) (2 valleys, in one spin–orbit branch, 0.01 eV higher), at a point near k = (0.14, 0.01, 0.43) (4 valleys, in one spin–orbit branch, 0.08 eV higher) and at a point near k = (0.29, 0.01, 0) (2 valleys, in one spin–orbit branch, 0.10 eV higher). Here k is in the reciprocal axes of the conventional cell. Valleys with a barrier of under 15 meV between them count as one. Where the coupling parts the spins, a valley that is named for a point may lie beside it.", "The undoped crystal's own electrons and holes change the coefficient by 10 μV/K or more up to 10¹⁸ per cm³ at 600 K and up to 10¹⁹ at 900 K, and the second set's often at heavier doping and lower temperature too. Those values hang on the gap, and on giving electrons and holes the same relaxation time.", "The undoped values hang on the gap, and the coefficient above all on the assumption that electrons and holes have the same relaxation time. At 300, 600 and 900 K the two sets disagree even in its sign, so the bands alone don't settle it. At 300 K they hold only for a perfect crystal, since a real one's defects can outnumber so few carriers.", "The highest power factor is sought among the dopings of 10¹⁷ to 10²¹ per cm³ that give the coefficient the carriers' own sign, and leave the Fermi level within 0.5 eV of the gap. At 300 K its coefficient is under 100 μV/K in size, so the carriers' own conduction of heat would leave a poor thermoelectric.", "The remaining notes are on the crystal's structure and ground state.", "In r²SCAN, a gap as narrow as this crystal's is often half the real one, or less."]}, "run_times": {"this_property": ["r²SCAN+SOC single point with band energies, 4 runs (7 atoms, 135 k-points): from 8 s (bands at 15 k-points) to 22 s (bands at 172 k-points) on 16 vCPUs (AMD EPYC), summing to 52 s.", "r²SCAN+SOC single point with band energies (7 atoms, 135 k-points, bands at 4 k-points): 15 s on 4 vCPUs (AMD EPYC).", "Gaussian-process model of a hybrid's correction to the bands, 3 runs: 1 s each on 4 vCPUs, summing to 3 s.", "HSE06+SOC single point with band energies, 2 runs (7 atoms, 48 k-points, light settings): 68 s (bands at 27 k-points) and 69 s (bands at 20 k-points) on 16 vCPUs (AMD EPYC).", "BoltzTraP2, band interpolation and Boltzmann transport (7 atoms, 8 bands, 300 irreducible k-points): 8 s on 4 vCPUs (Intel Xeon).", "BoltzTraP2, band interpolation and search for valleys (7 atoms, 8 bands, 300 irreducible k-points): 5 s on 4 vCPUs (AMD EPYC).", "Together these used 52 vCPU-minutes."]}}